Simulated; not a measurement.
{"formula": "Nb2Te4O13", "space_group": "P-1", "property": "relaxed structure and formation energy", "method": {"name": "r²SCAN", "program": "our DFT code", "known_error": "On oxides and halides in our tests, it missed measured formation enthalpies by 0.07 eV per atom and volumes by 1% on average. Its competing phases and elements may have used any of our builds. Put on one zero, their energies agreed within 0.13 meV per atom in nine of ten, but about one magnetic run in fifty ended in another state."}, "notes": ["A learned potential took the relaxation's first steps, and DFT finished it. No distortion of lower symmetry was looked for, except any that an order of spins or orbitals brings, so the crystal may be unstable against one.", "The values with spin–orbit coupling rest on a further run, with no atom moved. All the others leave it out. In our tests on six compounds, our DFT code and VASP differed by 0.01 eV per atom on average in the coupling's effect on the formation energy.", "The hull is built from a list of measured and predicted phases of these elements, in the same method. Most of those were relaxed by a learned potential and then loosely by DFT, which in a few left the potential's cell as it was.", "In our tests the cohesive energies of 22 transition metals missed by 0.4 eV per atom on average, and a compound carries its elements' errors in proportion.", "A label such as Nb1 counts that element's sites, in the structure's order.", "The formation energy is relative to bcc Nb, trigonal Te and O₂ molecules.", "Our list of phases has no other structure of this formula, so none was compared.", "In a wide-gap oxide of Ti, V, Nb, Ta, Mo or W, the gap in r²SCAN is typically 0 to 15% below the measured edge of absorption, by our tests."], "values": {"formation_energy_eV_per_atom": -1.745, "energy_above_hull_meV_per_atom": 0, "cohesive_energy_eV_per_atom": 4.84, "band_gap_eV": 3.05, "gap_is_direct": false, "least_direct_gap_eV": 3.13, "density_g_per_cm3": 5.37, "volume_Å3_per_atom": 14.71, "magnetic_order": "none", "formation_energy_with_spin_orbit_eV_per_atom": -1.733, "band_gap_with_spin_orbit_eV": 3.02, "least_direct_gap_with_spin_orbit_eV": 3.1, "dimensions_of_bonding": 3, "is_polar": false, "nearest_neighbours_Å": {"Nb–O": 1.82, "Te–O": 1.86}, "neighbours": {"Nb1, Nb2, Nb3 and Nb4": "6 O at 1.82 to 2.11 Å [NbO₆ octahedron, uneven bonds, angles 82 to 98°]", "Te1 and Te4": "4 O at 1.87 to 2.22 Å", "Te2, Te6 and Te8": "3 O at 1.86 to 1.93 Å [TeO₃ trigonal pyramid]", "Te3 and Te5": "4 O (3 at 1.87 to 1.94 and 1 at 2.33 to 2.42 Å) [TeO₃ trigonal pyramid]", "Te7": "4 O (2 at 1.89, 1 at 1.90 and 1 at 2.48 Å) [TeO₃ trigonal pyramid]", "O1 and O14": "2 Te (1 at 1.88 and 1 at 2.19 to 2.22 Å) (104 to 113° apart)", "O2, O3, O4, O5, O9, O10, O11, O12, O15, O16, O17, O18, O21, O23, O24 and O25": "1 Te at 1.86 to 1.94 Å and 1 Nb at 1.91 to 2.08 Å (Te–O–Nb 126 to 174°)", "O6 and O20": "2 Te at 1.93 to 2.05 Å (123 to 130° apart)", "O7, O8, O19 and O22": "2 Nb (1 at 1.82 and 1 at 2.10 to 2.11 Å) (150 to 151° apart)", "O13": "2 Te at 1.87 and 2.33 Å (133° apart)", "O26": "3 Te (1 at 1.87, 1 at 2.42 and 1 at 2.48 Å)"}, "shortest_distances_of_other_pairs_Å": {"Nb–Nb": 3.79}, "lowest_mixture_of_other_formulas": [{"formula": "TeO2", "space_group": "P4_32_12", "share_of_atoms": 0.632, "formation_energy_eV_per_atom": -1.056, "structure_is_from": "the Materials Project"}, {"formula": "Nb2O5", "space_group": "C2/c", "share_of_atoms": 0.368, "formation_energy_eV_per_atom": -2.889, "structure_is_from": "the Materials Project"}], "energy_above_that_mixture_meV_per_atom": -13}, "measured": ["Measured at an unlisted temperature: a = 7.561 Å, b = 12.697 Å, c = 12.736 Å, α = 116.05°, β = 90.19° and γ = 90.03° (Blanchandin et al., Journal of Alloys and Compounds 306, 175, 2000; COD 1520858). The relaxed volume is 1.8% larger. In the measured cell, the relaxed fractional coordinates put every atom within 0.06 Å of its measured place.", "Measured: volume 14.45 Å³/atom (diffraction)."], "structure": {"cell": {"a": 7.586, "b": 12.783, "c": 12.829, "alpha": 115.98, "beta": 90.2, "gamma": 90.25}, "sites": [["Nb", "2i", 0.1051, 0.2815, 0.4652], ["Nb", "2i", 0.1426, 0.7991, 0.9626], ["Nb", "2i", 0.3577, 0.2076, 0.0486], ["Nb", "2i", 0.3943, 0.7028, 0.5269], ["Te", "2i", 0.0505, 0.2353, 0.7122], ["Te", "2i", 0.1223, 0.4677, 0.2988], ["Te", "2i", 0.1281, 0.9859, 0.7988], ["Te", "2i", 0.2006, 0.5469, 0.0101], ["Te", "2i", 0.2875, 0.9468, 0.4813], ["Te", "2i", 0.3747, 0.5523, 0.724], ["Te", "2i", 0.3786, 0.0504, 0.2412], ["Te", "2i", 0.473, 0.2675, 0.8097], ["O", "2i", 0.0397, 0.5098, 0.1004], ["O", "2i", 0.0579, 0.424, 0.6212], ["O", "2i", 0.0631, 0.9286, 0.1102], ["O", "2i", 0.1056, 0.3826, 0.3856], ["O", "2i", 0.1125, 0.8791, 0.8687], ["O", "2i", 0.1255, 0.8994, 0.3511], ["O", "2i", 0.1258, 0.2454, 0.0712], ["O", "2i", 0.1281, 0.7536, 0.561], ["O", "2i", 0.1345, 0.1909, 0.5587], ["O", "2i", 0.1343, 0.7029, 0.0576], ["O", "2i", 0.1891, 0.1427, 0.3301], ["O", "2i", 0.1903, 0.641, 0.8234], ["O", "2i", 0.1916, 0.1393, 0.7529], ["O", "2i", 0.2911, 0.3409, 0.768], ["O", "2i", 0.3129, 0.5637, 0.3861], ["O", "2i", 0.3203, 0.0641, 0.8979], ["O", "2i", 0.3522, 0.6158, 0.6189], ["O", "2i", 0.3668, 0.1177, 0.136], ["O", "2i", 0.3731, 0.3295, 0.5016], ["O", "2i", 0.3736, 0.5991, 0.1476], ["O", "2i", 0.3811, 0.7946, 0.4333], ["O", "2i", 0.3759, 0.8316, 0.9937], ["O", "2i", 0.396, 0.3086, 0.9623], ["O", "2i", 0.4337, 0.8496, 0.6748], ["O", "2i", 0.4373, 0.3495, 0.1906], ["O", "2i", 0.4456, 0.9986, 0.4022]], "relaxed_in": "r²SCAN", "before_relaxation": {"source": "a measured one from the Crystallography Open Database", "space_group": "P-1", "cell": {"a": 7.561, "b": 12.697, "c": 12.736, "alpha": 116.05, "beta": 90.19, "gamma": 90.03}, "sites": [["Nb", "2i", 0.1042, 0.2812, 0.4638], ["Nb", "2i", 0.1431, 0.7978, 0.9627], ["Nb", "2i", 0.3578, 0.2073, 0.0474], ["Nb", "2i", 0.3944, 0.7041, 0.5284], ["Te", "2i", 0.0498, 0.2352, 0.7113], ["Te", "2i", 0.1234, 0.4677, 0.2974], ["Te", "2i", 0.1275, 0.9831, 0.7966], ["Te", "2i", 0.2033, 0.5458, 0.0119], ["Te", "2i", 0.2845, 0.9488, 0.4809], ["Te", "2i", 0.3777, 0.5497, 0.7229], ["Te", "2i", 0.3797, 0.0474, 0.2385], ["Te", "2i", 0.4727, 0.2679, 0.8073], ["O", "2i", 0.0404, 0.5092, 0.1007], ["O", "2i", 0.0564, 0.4225, 0.6217], ["O", "2i", 0.064, 0.9299, 0.1108], ["O", "2i", 0.1065, 0.383, 0.3849], ["O", "2i", 0.1127, 0.8748, 0.8648], ["O", "2i", 0.1219, 0.9018, 0.3505], ["O", "2i", 0.1257, 0.2468, 0.0715], ["O", "2i", 0.1263, 0.7551, 0.565], ["O", "2i", 0.1316, 0.1884, 0.5569], ["O", "2i", 0.1367, 0.7039, 0.0613], ["O", "2i", 0.1887, 0.1408, 0.3276], ["O", "2i", 0.1925, 0.6374, 0.8244], ["O", "2i", 0.1936, 0.1408, 0.7533], ["O", "2i", 0.292, 0.3422, 0.7658], ["O", "2i", 0.3138, 0.5644, 0.3866], ["O", "2i", 0.321, 0.0619, 0.8963], ["O", "2i", 0.3526, 0.6155, 0.6192], ["O", "2i", 0.3696, 0.1163, 0.1338], ["O", "2i", 0.375, 0.3293, 0.5015], ["O", "2i", 0.376, 0.5968, 0.1496], ["O", "2i", 0.3769, 0.7949, 0.4321], ["O", "2i", 0.377, 0.8342, 0.9955], ["O", "2i", 0.3985, 0.3092, 0.9609], ["O", "2i", 0.4311, 0.8524, 0.6772], ["O", "2i", 0.4345, 0.3511, 0.1905], ["O", "2i", 0.4451, 0.9989, 0.4017]]}}, "notes_on_the_results": {"notes": ["Its formula gives only the ratio of its atoms. Judged by their distances, some form Te10O26 and TeO3 groups.", "Through its 6 O, each Nb shares corners with 2 Nb (Nb–O–Nb 150 to 151°) and 4 Te. Through its 3 to 4 O, each Te shares an edge with 0 to 1 Te, and corners with 1 to 3 Nb and 0 to 3 Te (Te–O–Te 113 to 133°).", "The relaxed crystal is itself among the listed phases, one from the Materials Project, and the Materials Project or the COD lists a sample in its space group.", "No moments survive from a start with parallel spins.", "The band gap is indirect, from a point near k = (0.44, −0.11, 0.22) to Γ. The least direct gap lies at a point near k = (0.06, −0.38, 0.44). Here k is in the reciprocal axes of the conventional cell."]}, "run_times": {"relaxation_and_ground_state": ["The learned potential PET-MAD, first guess at the structure, which DFT may not use (76 atoms): 53 s on 4 vCPUs (AMD EPYC).", "Our DFT code, r²SCAN single point, 2 runs (76 atoms): 31 s (8 k-points) and 77 s (12 k-points, spin-polarised) on 4 vCPUs (AMD EPYC).", "Our DFT code, r²SCAN single point (76 atoms, 45 k-points): 61 s on 16 vCPUs (AMD EPYC).", "Our DFT code, r²SCAN relaxation (76 atoms, 12 k-points, 9 steps): 43 s on 16 vCPUs (AMD EPYC).", "Our DFT code, r²SCAN single point with band energies, 2 runs (76 atoms, 12 k-points): 5 s (bands at 30 k-points) and 5 s (bands at 77 k-points) on one H100 GPU.", "Our DFT code, r²SCAN single point with band energies (76 atoms, 12 k-points, bands at 44 k-points): 86 s on 16 vCPUs (AMD EPYC).", "Our DFT code, r²SCAN+SOC single point with band energies (76 atoms, 8 k-points, bands at 14 k-points): 2.6 min on 16 vCPUs (AMD EPYC).", "Together these used 1.7 vCPU-hours and 9 s of an H100."]}}